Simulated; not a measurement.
{"formula": "Sr2YTaO6", "space_group": "I4/m", "property": "infrared spectrum", "method": {"name": "r²SCAN, from the harmonic vibrations at Γ and the Born charges", "program": "dft", "known_error": "In our tests of r²SCAN on 200 measured infrared and Raman lines of 41 crystals, half of the frequencies were within 1.6% and nine in ten within 7%, soft ones worst, but no intensity was compared with a measurement."}, "notes": ["By symmetry, the optical modes are 3Ag + 3Bg + 3Eg, seen in Raman spectra alone; 4Au + 5Eu, seen in infrared spectra alone; and Bu, seen in neither.", "Only a few kinds of bond are examined in naming a mode's motion, so it may also stretch others.", "An imaginary frequency means that in r²SCAN the crystal would distort along that vibration.", "The lines are at their harmonic, transverse frequencies, and a negative one is imaginary. Stability away from Γ wasn't calculated. Intensities are areas, averaged over directions and for a mole of the formula as it's written. A relative one has the largest as 100, and is null where symmetry forbids the line. Brackets give the direction of the field that is absorbed. Only the main shares of the kinetic energy are given.", "The values leave out spin–orbit coupling.", "The remaining notes are on the crystal's structure and ground state.", "A real form can lie above another if it is made at high pressure or temperature. DFT can also misrank two forms, as r²SCAN puts rutile above anatase, and hcp Co above bcc.", "In a wide-gap oxide of Ti, V, Nb, Ta, Mo or W, the gap in r²SCAN is typically 0 to 15% below the measured edge of absorption, by our tests."], "structure": {"cell": {"a": 5.795, "c": 8.411}, "sites": [["Sr", "4d", 0, 0.5, 0.25], ["Y", "2a", 0, 0, 0], ["Ta", "2b", 0, 0, 0.5], ["O", "4e", 0, 0, 0.2633], ["O", "8h", 0.2029, 0.3278, 0]], "relaxed_in": "r²SCAN", "starting_structure": "a calculated one from the Materials Project"}, "values": {"infrared_active_lines": 9, "strongest_line_cm-1": null, "as_calculated_for_the_unstable_structure": {"strongest_line_cm-1": 530, "its_intensity_km_per_mol": 2783, "total_intensity_km_per_mol": 11187, "highest_polar_longitudinal_frequency_cm-1": 741, "lines": [{"frequency_cm-1": -93, "symmetry": "Eg", "relative_intensity": null, "raman_active": true, "kinetic_energy": "O 86%"}, {"frequency_cm-1": 91, "symmetry": "Eu (⊥ c)", "relative_intensity": 43, "raman_active": false, "kinetic_energy": "Sr 55%, O 34%"}, {"frequency_cm-1": 130, "symmetry": "Eg", "relative_intensity": null, "raman_active": true, "kinetic_energy": "Sr 85%, O 15%"}, {"frequency_cm-1": 137, "symmetry": "Bg", "relative_intensity": null, "raman_active": true, "kinetic_energy": "Sr 100%"}, {"frequency_cm-1": 147, "symmetry": "Au (∥ c)", "relative_intensity": 10, "raman_active": false, "kinetic_energy": "Sr 67%, Ta 19%"}, {"frequency_cm-1": 192, "symmetry": "Eu (⊥ c)", "relative_intensity": 42, "raman_active": false, "kinetic_energy": "O 49%, Y 33%"}, {"frequency_cm-1": 218, "symmetry": "Eu (⊥ c)", "relative_intensity": 21, "raman_active": false, "kinetic_energy": "O 58%, Ta 21%, Y 20%"}, {"frequency_cm-1": 235, "symmetry": "Au (∥ c)", "relative_intensity": 67, "raman_active": false, "kinetic_energy": "O 61%, Y 36%"}, {"frequency_cm-1": 253, "symmetry": "Bu", "relative_intensity": null, "raman_active": false, "kinetic_energy": "O 100%"}, {"frequency_cm-1": 267, "symmetry": "Ag", "relative_intensity": null, "raman_active": true, "kinetic_energy": "O 100%"}, {"frequency_cm-1": 271, "symmetry": "Au (∥ c)", "relative_intensity": 10, "raman_active": false, "kinetic_energy": "Ta 44%, Y 43%"}, {"frequency_cm-1": 288, "symmetry": "Eu (⊥ c)", "relative_intensity": 53, "raman_active": false, "kinetic_energy": "O 43%, Y 30%, Ta 27%"}, {"frequency_cm-1": 393, "symmetry": "Eg", "relative_intensity": null, "raman_active": true, "kinetic_energy": "O 99%"}, {"frequency_cm-1": 427, "symmetry": "Bg", "relative_intensity": null, "raman_active": true, "kinetic_energy": "O 100%"}, {"frequency_cm-1": 530, "symmetry": "Eu (⊥ c)", "relative_intensity": 100, "raman_active": false, "kinetic_energy": "O 98%", "motion": "stretches Ta–O"}, {"frequency_cm-1": 565, "symmetry": "Au (∥ c)", "relative_intensity": 55, "raman_active": false, "kinetic_energy": "O 98%", "motion": "stretches Ta–O"}, {"frequency_cm-1": 588, "symmetry": "Bg", "relative_intensity": null, "raman_active": true, "kinetic_energy": "O 100%", "motion": "stretches Ta–O"}, {"frequency_cm-1": 596, "symmetry": "Ag", "relative_intensity": null, "raman_active": true, "kinetic_energy": "O 100%", "motion": "stretches Ta–O"}, {"frequency_cm-1": 824, "symmetry": "Ag", "relative_intensity": null, "raman_active": true, "kinetic_energy": "O 100%", "motion": "stretches Ta–O"}]}}, "ground_state": {"method": "r²SCAN", "program": "dft", "energy_above_hull_meV_per_atom": 16, "magnetic_order": "none"}, "notes_on_the_results": {"notes": ["No line or strength counts as a value, since the structure is unstable.", "The Born charges, as means over directions and each element's atoms, are 2.50 for Sr, 4.44 for Y, 6.59 for Ta and −2.67 for O. A line's dipole needn't follow from the mean Born charges, since their principal values run from −4.46 to −1.76 for O.", "The remaining notes are on the crystal's structure and ground state.", "The crystal lies 16 meV per atom above another structure of this formula, a measured one (COD 2100266) in space group P2_1/c."]}, "run_times": {"this_property": ["r²SCAN DFPT Γ-point phonons, permittivity and Born charges with their ground state (10 atoms, 4×4×4 k-mesh, further k-points of its own for the field's response): 16 s on 16 vCPUs (AMD EPYC)."]}}